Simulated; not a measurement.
{"formula": "Th7Te12", "space_group": "P-6", "property": "magnetic moments under pressure", "method": {"name": "r²SCAN+rVV10, from cells of slightly less and more volume with the shape and atoms relaxed, at 0 K", "program": "dft", "known_error": "In our tests of r²SCAN on three strongly magnetic metals, the net moment's fall with pressure was within 12% of the measured one in two of them, but three times too small in YFe₂, and in 29 crystals whose d ln m/d ln V was 1 or more, another meta-GGA found no magnetic order in half, and typically differed by a factor of two in the rest."}, "notes": ["The values leave out spin–orbit coupling."], "caution": "The crystal's structure or ground state is in some doubt; see the notes after the results.", "values": {"log_moment_slope_with_log_volume": 1.09, "hydrostatic_bulk_modulus_GPa": 75.0}, "structure": {"cell": {"a": 12.517, "c": 4.359}, "sites": [["Th", "1a", 0, 0, 0], ["Th", "3j", 0.1617, 0.439, 0], ["Th", "3k", 0.4516, 0.2879, 0.5], ["Te", "3j", 0.2556, 0.2471, 0], ["Te", "3j", 0.5082, 0.1327, 0], ["Te", "3k", 0.0046, 0.2179, 0.5], ["Te", "3k", 0.1355, 0.6138, 0.5]], "relaxed_in": "r²SCAN+rVV10", "starting_structure": "a calculated one from the Materials Project"}, "ground_state": {"method": "r²SCAN+rVV10", "program": "dft", "energy_above_hull_meV_per_atom": 0, "magnetic_order": "ferrimagnetic"}, "notes_on_the_results": {"notes": ["With 2% less and more volume (steps of 0.02 in ln V), and the shape and atoms relaxed, in the same magnetic order, the pressure changes by +1.57 and −1.43 GPa, which is a bulk modulus of 75.0 GPa. Each 1% of volume changes a by 0.35% and c by 0.29%.", "The integral of the spin density's size, which is 0.06 μB per atom, changes by −2.18% when squeezed and by +2.19% when stretched, so d ln m/d ln V is 1.09. The net moment changes by +0.018 and −0.017 μB per formula unit.", "The remaining notes are on the crystal's structure and ground state.", "DFT often gives a metal weak moments that the real one lacks, so this one's may not be real."]}, "run_times": {"this_property": ["r²SCAN+rVV10 relaxation in a fixed cell, 7 runs (19 atoms, 192 k-points, spin-polarised): from 2.2 min to 3.2 min (both of those: 3 steps) on 16 vCPUs (AMD EPYC), summing to 19 min."]}}